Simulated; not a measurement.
{"formula": "Ti6NbNi5", "space_group": "Cmmm", "property": "Bader charges", "method": {"name": "r²SCAN, with Bader's analysis of the density", "program": "our DFT code", "known_error": "In our tests on over 100 crystals, our DFT code's and VASP's mean charges of an element differed by 0.01 e in the median, and by about 0.3 e at most, in perchlorates, where our DFT code's match a calculation with all the electrons."}, "notes": ["Sites are numbered by element in the order of the structure's list, and are given only where an element's atoms differ by 0.05 e or more.", "A Bader charge is not an oxidation state: in a salt it's usually smaller, and in an alloy it also counts how the atoms share the space.", "Our own script averages the atoms' charges, and gives any maximum of the density on a bond between two like atoms of a non-metal or metalloid to those atoms.", "Electrons between the atoms, as in an electride, count as an atom's unless the density has a maximum there."], "caution": "The crystal's structure or ground state is in some doubt; see the notes after the results.", "structure": {"cell": {"a": 4.287, "b": 12.775, "c": 6.107}, "sites": [["Ti", "4k", 0, 0, 0.258], ["Ti", "8n", 0, 0.3309, 0.254], ["Nb", "2b", 0.5, 0, 0], ["Ni", "2c", 0.5, 0, 0.5], ["Ni", "4i", 0, 0.1714, 0], ["Ni", "4j", 0, 0.1677, 0.5]], "relaxed_in": "r²SCAN", "starting_structure": "a calculated one from the Alexandria database"}, "values": {"mean_charges_e": {"Ti": 1.23, "Nb": -0.71, "Ni": -1.33}, "charges_of_unlike_sites_e": {"Ti1": 1.17, "Ti2": 1.26}, "mean_basin_volumes_Å3": {"Ti": 10.4, "Nb": 19.4, "Ni": 17.0}}, "ground_state": {"method": "r²SCAN", "program": "our DFT code", "energy_above_hull_meV_per_atom": 73, "magnetic_order": "antiferromagnetic"}, "notes_on_the_results": {"notes": ["The remaining notes are on the crystal's structure and ground state.", "DFT often gives a metal weak moments that the real one lacks, so this one's may not be real."]}, "run_times": {"this_property": ["Our DFT code, r²SCAN single point with Bader charges (24 atoms, 270 k-points, spin-polarised): 1.9 min on 16 vCPUs (AMD EPYC)."]}}